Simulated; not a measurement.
{"formula": "La6MgGe2S14", "space_group": "P3", "property": "relaxed structure and formation energy", "method": {"name": "r²SCAN", "program": "dft", "known_error": "On compounds other than oxides and halides in our tests, it missed measured formation enthalpies by 0.06 eV per atom and volumes by 1.6% on average. Its competing phases and elements may have used any of our builds. Put on one zero, their energies agreed within 0.13 meV per atom in nine of ten, but about one magnetic run in fifty ended in another state."}, "notes": ["A learned potential took the relaxation's first steps, and DFT finished it. No distortion of lower symmetry was looked for, except any that an order of spins or orbitals brings, so the crystal may be unstable against one.", "The hull is built from a list of measured and predicted phases of these elements, in the same method. Most of those were relaxed by a learned potential and then loosely by DFT, which in a few left the potential's cell as it was.", "A label such as La1 counts that element's sites, in the structure's order.", "Our list of phases has no other structure of this formula, so none was compared.", "The gap in r²SCAN is typically 20 to 30% too narrow, by our tests."], "structure": {"cell": {"a": 10.406, "c": 5.838}, "sites": [["La", "3d", 0.1244, 0.357, 0], ["La", "3d", 0.3565, 0.2312, 0.4929], ["Mg", "1a", 0, 0, 0.7607], ["Ge", "1b", "1/3", "2/3", 0.4169], ["Ge", "1c", "2/3", "1/3", 0.9077], ["S", "1b", "1/3", "2/3", 0.7895], ["S", "1c", "2/3", "1/3", 0.2812], ["S", "3d", 0.0865, 0.2443, 0.5237], ["S", "3d", 0.1092, 0.5885, 0.2673], ["S", "3d", 0.244, 0.1601, -0.0004], ["S", "3d", 0.5216, 0.1087, 0.7606]], "relaxed_in": "r²SCAN", "before_relaxation": {"source": "a calculated one from the Alexandria database", "space_group": "P3", "cell": {"a": 10.418, "c": 5.837}, "sites": [["La", "3d", 0.1241, 0.3566, 0], ["La", "3d", 0.3561, 0.231, 0.4943], ["Mg", "1a", 0, 0, 0.7619], ["Ge", "1b", "1/3", "2/3", 0.4172], ["Ge", "1c", "2/3", "1/3", 0.9088], ["S", "1b", "1/3", "2/3", 0.7932], ["S", "1c", "2/3", "1/3", 0.2855], ["S", "3d", 0.0866, 0.2446, 0.524], ["S", "3d", 0.108, 0.5887, 0.2648], ["S", "3d", 0.2443, 0.1604, 0.0004], ["S", "3d", 0.5203, 0.1074, 0.7587]]}}, "values": {"formation_energy_eV_per_atom": -1.953, "energy_above_hull_meV_per_atom": 0, "cohesive_energy_eV_per_atom": 5.19, "band_gap_eV": 2.32, "gap_is_direct": false, "least_direct_gap_eV": 2.53, "density_g_per_cm3": 4.4, "volume_Å3_per_atom": 23.8, "magnetic_order": "none", "dimensions_of_bonding": 3, "is_polar": true, "nearest_neighbours_Å": {"Ge–S": 2.18, "Mg–S": 2.63, "La–S": 2.88}, "neighbours": {"La1 and La2": "8 S at 2.88 to 3.23 Å", "Mg": "6 S at 2.63 Å [MgS₆ octahedron, angles 85 to 95°]", "Ge1 and Ge2": "4 S at 2.18 to 2.23 Å [GeS₄ tetrahedron, angles 106 to 113°]", "S1, S2, S4 and S6": "1 Ge at 2.18 to 2.23 Å and 3 La at 2.94 to 3.11 Å", "S3 and S5": "1 Mg at 2.63 Å and 4 La at 2.88 to 3.23 Å"}, "shortest_distances_of_other_pairs_Å": {"La–Mg": 3.55, "La–Ge": 3.74}, "lowest_mixture_of_other_formulas": [{"formula": "La2GeS5", "space_group": "P2_1/c", "share_of_atoms": 0.696, "formation_energy_eV_per_atom": -1.771, "structure_is_from": "the Materials Project"}, {"formula": "La2S3", "space_group": "Pnma", "share_of_atoms": 0.217, "formation_energy_eV_per_atom": -2.517, "structure_is_from": "the Materials Project"}, {"formula": "MgS", "space_group": "Fm-3m", "share_of_atoms": 0.087, "formation_energy_eV_per_atom": -1.677, "structure_is_from": "the Materials Project"}], "energy_above_that_mixture_meV_per_atom": -28}, "notes_on_the_results": {"notes": ["Through its 8 S, each La shares faces with 2 La and 1 Mg, edges with 4 La and 1 Ge, and corners with 6 La, 1 Mg and 2 Ge. Through its 6 S, Mg shares faces with 6 La, and corners with 6 La. Through its 4 S, each Ge shares edges with 3 La, and corners with 6 La.", "The formation energy is relative to double hcp La, hcp Mg, diamond Ge and orthorhombic S₈.", "The relaxed crystal is itself among the listed phases, one built by analogy with a form of Sm₆MgGe₂S₁₄.", "No moments survive from a start with parallel spins.", "The band gap is indirect, from Γ to K. The least direct gap lies at a point near k = (0.31, 0.23, 0). Here k is in the reciprocal axes of the conventional cell."]}, "run_times": {"relaxation_and_ground_state": ["The learned potential PET-MAD, first guess at the structure, which DFT may not use (23 atoms): 11 s on 4 vCPUs (Intel Xeon).", "r²SCAN single point (23 atoms, 24 k-points, spin-polarised): 41 s on 4 vCPUs (AMD EPYC).", "r²SCAN single point (23 atoms, 112 k-points): 21 s on 16 vCPUs (AMD EPYC).", "r²SCAN relaxation (23 atoms, 24 k-points, 6 steps): 18 s on 16 vCPUs (AMD EPYC).", "r²SCAN single point with band energies, 3 runs (23 atoms, 24 k-points): from 20 s (bands at 26 k-points) to 29 s (bands at 21 k-points) on 16 vCPUs (AMD EPYC), summing to 76 s.", "Together these used 34 vCPU-minutes."]}}